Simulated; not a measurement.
{"title": "On fluorinated monoclinic HfO₂(-111), with 18.3 F per nm², one Hf atom takes 3 dmae in exchange for the surface's halide", "sort": "ligand exchange", "process": "A model of a step in thermal atomic layer etching. Materials and reagents are varied systematically, so this pair needn't be a known or workable etch.", "surface": "fluorinated monoclinic HfO₂(-111), with 18.3 F per nm². The reacting atom is one of the top Hf atoms, chosen for its bonds to F. As prepared it has 5 F and 3 O as neighbours, of which 1 F is terminal. But the starting surface here is a rebuilt form that a search found, 1.19 eV below the prepared one in r²SCAN+rVV10, in which the Hf atom has already come out onto the surface, 6.3 Å from its site, and has 6 F as neighbours. An O and an F have also traded sites 8 Å from that atom, which gives 0.2 eV of that gain.", "notation": "Each energy is that of its equation's right side less the left, so it's negative where energy is released. What isn't in square brackets is a gas. dmae is 2-dimethylaminoethoxide.", "series": [{"series": "On fluorides and fluorinated surfaces, a metal atom takes 3 dmae in exchange for the surface's halide", "what_changes": "the surface", "here": "fluorinated monoclinic HfO₂(-111), with 18.3 F per nm²"}, {"series": "On fluorinated monoclinic HfO₂(-111), with 18.3 F per nm², one Hf atom takes 3 of an anionic ligand in exchange for the surface's halide", "what_changes": "the ligand", "here": "dmae"}, {"series": "On fluorinated monoclinic HfO₂(-111), with 18.3 F per nm², one Hf atom takes one dmae after another", "what_changes": "their number", "here": 3}], "method": {"slab": "The slab was cut from the bulk crystal, with 3 trilayers, of which the lowest is held. Some of the top layer's O were each exchanged for two F, at places that were sought with the learned potential PET-MAD and ranked in r²SCAN+rVV10. That layer is an oxyfluoride, with about a quarter of the F below the surface. Its back has the same ending, which is held too. For this record DFT relaxed all but the 48 held atoms of the slab's 132 (Hf₃₆O₄₈F₄₈), in a periodic cell of 11.87 by 12.09 Å at 114° (1.31 nm²) that is 30 Å high.", "dft": "Plane-wave PAW DFT in our DFT code, with a cutoff of 570 eV (around which the plane waves fade out), the Γ point alone, Gaussian smearing of 0.02 eV and a dipole correction. Each gas is one molecule in a box, at the same cutoff. Structures were converged on r²SCAN+rVV10's own forces, to 0.03 eV/Å unless a doubt says otherwise, by our optimiser, in which a learned potential only chooses the next point. Each energy is then a single point with a search for lower electronic states, magnetic ones included. The values in HSE06-D3(BJ), rev-vdW-DF2, RPBE and ωB97M-V are such single points on r²SCAN+rVV10's structures, and not those methods' own minima or saddles. RPBE has no dispersion term, so can put a state that dispersion binds, as it does a large adsorbed molecule, far too high.", "search": "Each changed surface was searched with the potential PET-MAD-S 1.6, learned from r²SCAN without spin, with D3(BJ) added, in 672 to 816 relaxations from random starts, short hot dynamics, ligands placed anew and hops of anions. Only forms in which every ligand is whole and bonded to the reacting atom, and no other metal atom has moved by over 1.6 Å, were counted. Those counts include a deeper search, from new starts and with more moves of anions, for the starting surface, the surface with 2 dmae on its Hf atom and 2 F fewer, the surface with 3 dmae on its Hf atom and 3 F fewer and the surface without its Hf atom and 4 F. The prepared surface stays the start unless DFT puts another form over 0.1 eV lower. A further search began from a form of the state before that DFT had relaxed. More starts were then made from these states' forms and their relatives' (with other ligands, or more or fewer, on this slab or a like one), and most were first relaxed and ranked with a second learned potential. Such a start led DFT to the given form of [the starting surface], [the surface with 2 dmae on its Hf atom and 2 F fewer], [the surface with 3 dmae on its Hf atom and 3 F fewer] and [the surface without its Hf atom and 4 F]. This record's counts and times leave out that ranking, and the starts that weren't kept. Molecules' shapes and spins were searched with the learned potential OrbMol-v2. DFT relaxed the lowest one or few of each, and its own lowest is given. A lower form may exist."}, "known_errors": ["This sort missed our check against the temperatures at which chlorosilanes and TiCl₄ begin to etch fluoride powders, which tests only an order. Over 17 cases, the energy of an atom's whole removal from one flat face in r²SCAN+rVV10 put 28 of 38 like pairs (74%) in the measured order, where the mark was 75% and chance gives 50%. Those cases rest on seven slabs, and no other ligand or sort of surface was tested.", "A search with twice the effort and another seed led DFT to a form of one of the changed surfaces over 0.1 eV lower in 11 of 46 repeated cases (by up to 1.33 eV). Those repeats were made without any deeper search. On halides, slabs with 1.5 to 2.1 times the atoms changed 12 cases' energies by 0.076 eV on average (2.1% of their mean size), and by at most 0.22. VASP, on the same structures and where it found the same total moments, changed 26 cases' energies by 0.035 eV on average (1.3% of their mean size), and by at most 0.18. A finer k-mesh changed 24 cases' energies by 0.007 eV on average (0.2% of their mean size), and by at most 0.08.", "With two or more ligands on the atom, one search alone can miss a far lower form. ", "Molecules and crystals passed our check of the changes between like cases, against measured or tabulated enthalpies, which include the vibrations that these energies lack. r²SCAN+rVV10's mean errors, with their shares of the enthalpies' mean size, were 0.17 eV (5%) for 19 sublimations of halides, 0.10 eV (9%) for 13 gaseous dimers and adducts, 0.31 eV (33%) for 9 gas reactions that each exchange two to four F for Cl (half of it from InF₃ alone) and 0.33 eV (35%) for 4 reactions that form gaseous acetylacetonates. In the first two groups its values mostly lie above the enthalpies. On r²SCAN+rVV10's structures the four shares were 4, 8, 50 and 52% in HSE06-D3(BJ); 11, 10, 39 and 46% in rev-vdW-DF2; 43, 42, 41 and 53% in RPBE; 4, 5, 35 and 24% in ωB97M-V.", "Energies are electronic ones, extrapolated to no smearing, with no zero-point, thermal or entropy terms and no spin–orbit coupling. They hold for this slab and coverage, and the slab's size wasn't varied for this case.", "These are differences between minima. No barrier was calculated, nor any decomposition of the ligands, and each gas is the one written molecule, though some would condense or form larger ones."], "doubts": ["Some of these results are doubtful; see the notes after them."], "values": [{"quantity": "energy to take up the last ligand from its acid", "definition": "[the surface with 2 dmae on its Hf atom and 2 F fewer] + Hdmae → [the surface with 3 dmae on its Hf atom and 3 F fewer] + HF", "eV": {"r²SCAN+rVV10": 0.2, "HSE06-D3(BJ)": 0.09, "rev-vdW-DF2": 0.18, "RPBE": 0.94, "ωB97M-V": 0.09}, "agreement": "The 4 methods with dispersion agree on the sign, and span 0.11 eV, or 55% of r²SCAN+rVV10's value. RPBE, without dispersion, has the same sign as r²SCAN+rVV10."}, {"quantity": "energy for the atom to leave with its ligands", "definition": "[the surface with 3 dmae on its Hf atom and 3 F fewer] → [the surface without its Hf atom and 4 F] + HfF(dmae)₃", "eV": {"r²SCAN+rVV10": 4.18, "HSE06-D3(BJ)": 4.07, "rev-vdW-DF2": 3.24, "ωB97M-V": 4.53}}, {"quantity": "energy for the atom to leave as its plain halide", "definition": "[the starting surface] → [the surface without its Hf atom and 4 F] + HfF₄", "eV": {"r²SCAN+rVV10": 2.78, "HSE06-D3(BJ)": 2.59, "rev-vdW-DF2": 2.19, "RPBE": 1.03, "ωB97M-V": 2.87}, "agreement": "The 4 methods with dispersion agree on the sign, and span 0.68 eV, or 24% of r²SCAN+rVV10's value. RPBE, without dispersion, has the same sign as r²SCAN+rVV10."}, {"quantity": "energy of the whole removal from this site", "definition": "[the starting surface] + 3 Hdmae → [the surface without its Hf atom and 4 F] + HfF(dmae)₃ + 3 HF", "eV": {"r²SCAN+rVV10": 2.62, "HSE06-D3(BJ)": 2.6, "rev-vdW-DF2": 2.26, "RPBE": 2.65, "ωB97M-V": 2.56}, "agreement": "The 4 methods with dispersion agree on the sign, and span 0.36 eV, or 14% of r²SCAN+rVV10's value. RPBE, without dispersion, has the same sign as r²SCAN+rVV10."}], "notes": ["With 2 dmae, 1 of the surface's own O has changed site. That state's energy includes this, on which the methods can differ much.", "With 2 dmae, the Hf atom has moved 6.5 Å from its place in the rebuilt surface.", "With 3 dmae, 1 of the surface's own O has changed site. That state's energy includes this, on which the methods can differ much.", "With 3 dmae, the Hf atom has moved 6.5 Å from its place in the rebuilt surface."], "states": {"about": "All of these are r²SCAN+rVV10's, unless a key names another method. An atom's number is its place in the cell, and a bonded neighbour is any atom within about 1.3 times the sum of the covalent radii. A slab's gap and edges are those of the whole thin slab at its k-points, surface states and underside included, so they aren't the material's own. Where a molecule has no bound empty level, its LUMO is a state of its box. The dipole is the whole cell's, and is positive where its positive end is on top. Numbers differ from state to state. Positions are those of the reacting atom, its ligands and their bonded neighbours, or of the atoms around a vacancy, with the vacuum along +z.", "each": [{"state": "the starting surface", "formula": "Hf₃₆O₄₈F₄₈", "other_starts_relaxed_by_dft_lie_higher_by_eV": [0.22, 0.35, 0.62, 0.67, 0.68, 0.76, 0.77, 0.9, 1.19], "bonded_neighbours_Å": {"Hf112": "F127 1.88, F131 1.89, F95 1.89, F125 2.19, F130 2.20, F128 2.22"}, "bonds_that_tie_it_to_the_surface_Å": {"Hf112": [2.19, 2.2, 2.22]}, "bader_charges_e": {"Hf112": 2.85}, "gap_eV": {"r²SCAN+rVV10": 5.09, "HSE06-D3(BJ)": 6.27}, "band_edges_from_the_vacuum_eV": {"r²SCAN+rVV10": {"highest_filled": -9.91, "lowest_empty": -4.83}, "HSE06-D3(BJ)": {"highest_filled": -10.78, "lowest_empty": -4.51}}, "dipole_e_Å": -0.24, "positions_Å": "F95 0.26 -3.77 18.75; Hf112 -0.50 -2.18 18.07; F125 -1.22 -0.74 16.59; F127 -1.98 -1.86 19.19; F128 0.85 -2.43 16.33; F130 -1.84 -3.41 16.84; F131 0.70 -0.86 18.68"}, {"state": "the surface with 2 dmae on its Hf atom and 2 F fewer", "formula": "Hf₃₆C₈H₂₀N₂O₅₀F₄₆", "other_starts_relaxed_by_dft_lie_higher_by_eV": [0.27, 0.51, 0.81, 1.22, 1.23, 2.6, 2.72, 2.74, 2.97], "bonded_neighbours_Å": {"Hf111": "F123 1.91, F126 2.07, F121 2.27, O131 2.09, O147 2.11, O108 2.44, N134 2.57, N150 2.63"}, "bonds_that_tie_it_to_the_surface_Å": {"Hf111": [2.07, 2.27, 2.44]}, "ligands'_bonds_to_metal_atoms_Å": ["dmae: O131–Hf111 2.09, O131–Hf113 2.17, N134–Hf111 2.57", "dmae: O147–Hf102 2.17, O147–Hf111 2.11, N150–Hf111 2.63"], "rise_from_its_starting_place_Å": -0.67, "bader_charges_e": {"Hf111": 2.76, "O131": -1.23, "N134": -1.07, "O147": -1.24, "N150": -1.07, "sum over the ligands": -1.07}, "gap_eV": {"r²SCAN+rVV10": 4.61, "HSE06-D3(BJ)": 5.67}, "dipole_e_Å": 1.67}, {"state": "the surface with 3 dmae on its Hf atom and 3 F fewer", "formula": "Hf₃₆C₁₂H₃₀N₃O₅₁F₄₅", "other_starts_relaxed_by_dft_lie_higher_by_eV": [0.33, 0.35, 0.43, 0.46, 0.52, 2.79, 2.84, 2.87, 2.94], "bonded_neighbours_Å": {"Hf111": "O162 1.92, O146 2.11, O130 2.13, O108 2.45, F125 2.09, F121 2.32, N149 2.61, N133 2.63"}, "bonds_that_tie_it_to_the_surface_Å": {"Hf111": [2.09, 2.32, 2.45]}, "ligands'_bonds_to_metal_atoms_Å": ["dmae: O130–Hf111 2.13, O130–Hf113 2.15, N133–Hf111 2.63", "dmae: O146–Hf102 2.16, O146–Hf111 2.11, N149–Hf111 2.61", "dmae: O162–Hf111 1.92"], "rise_from_its_starting_place_Å": -0.66, "bader_charges_e": {"Hf111": 2.71, "O130": -1.23, "N133": -1.07, "O146": -1.24, "N149": -1.07, "O162": -1.21, "N165": -1.04, "sum over the ligands": -1.69}, "gap_eV": {"r²SCAN+rVV10": 2.67, "HSE06-D3(BJ)": 3.68}, "band_edges_from_the_vacuum_eV": {"r²SCAN+rVV10": {"highest_filled": -4.67, "lowest_empty": -2.01}, "HSE06-D3(BJ)": {"highest_filled": -5.35, "lowest_empty": -1.67}}, "dipole_e_Å": 1.76, "positions_Å": "Hf102 -7.33 3.34 14.64; O108 -6.21 1.45 15.01; Hf111 -5.75 1.61 17.41; Hf113 -7.59 -0.25 14.99; F121 -4.27 3.00 16.29; F125 -4.25 0.65 16.33; O130 -7.23 0.13 17.07; C131 -7.53 -0.91 18.02; C132 -6.25 -1.59 18.45; N133 -5.23 -0.57 18.80; C134 -5.26 -0.34 20.25; C135 -3.88 -1.06 18.46; H136 -8.22 -1.63 17.59; H137 -8.03 -0.45 18.88; H138 -5.87 -2.21 17.65; H139 -6.45 -2.25 19.30; H140 -4.87 -1.22 20.77; H141 -6.28 -0.16 20.58; H142 -4.65 0.53 20.50; H143 -3.64 -1.94 19.08; H144 -3.83 -1.35 17.42; H145 -3.15 -0.28 18.64; O146 -6.85 3.28 16.74; C147 -7.20 4.35 17.65; C148 -7.26 3.80 19.06; N149 -7.63 2.37 19.06; C150 -7.64 1.95 20.47; C151 -9.00 2.22 18.53; H152 -6.43 5.12 17.60; H153 -8.16 4.76 17.34; H154 -8.00 4.38 19.64; H155 -6.29 3.89 19.54; H156 -8.31 2.59 21.05; H157 -6.63 2.02 20.88; H158 -8.00 0.93 20.55; H159 -9.28 1.17 18.49; H160 -9.71 2.75 19.17; H161 -9.08 2.63 17.53; O162 -4.69 2.26 18.87; C163 -3.46 2.84 19.24; C164 -3.66 4.12 20.04; N165 -4.22 5.20 19.25; C166 -4.79 6.24 20.08; C167 -3.22 5.78 18.36; H168 -2.90 2.13 19.87; H169 -2.85 3.03 18.35; H170 -2.69 4.41 20.49; H171 -4.35 3.90 20.87; H172 -4.04 6.73 20.73; H173 -5.58 5.82 20.72; H174 -5.24 7.01 19.45; H175 -3.68 6.56 17.75; H176 -2.38 6.23 18.92; H177 -2.82 5.02 17.70"}, {"state": "Hdmae", "formula": "C₄H₁₁NO", "bonded_neighbours_Å": {"H1": "O2 0.97"}, "bader_charges_e": {"H1": 0.57, "O2": -1.14, "N5": -1.05}}, {"state": "HF", "formula": "HF", "bonded_neighbours_Å": {"H1": "F2 0.92"}, "bader_charges_e": {"H1": 0.72, "F2": -0.72}}, {"state": "the surface without its Hf atom and 4 F", "formula": "Hf₃₅O₄₈F₄₄", "other_starts_relaxed_by_dft_lie_higher_by_eV": [0.29, 0.32, 0.35, 0.35, 0.69, 0.93, 1.0, 1.0, 1.02, 1.18], "bonded_neighbours_Å": {"F124": "Hf105 1.89", "F126": "Hf111 1.89", "F121": "Hf103 1.89", "Hf105": "F124 1.89, F100 2.22, O93 2.11, O110 2.14, O88 2.18, O86 2.21, O80 2.23", "F123": "Hf106 1.90", "Hf112": "F127 1.87, F116 2.10, F99 2.22, F113 2.43, O85 2.05, O110 2.12, O88 2.14", "Hf106": "F123 1.90, F119 2.18, O89 2.10, O108 2.12, O85 2.14, O91 2.23, O79 2.27"}, "gap_eV": {"r²SCAN+rVV10": 5.04, "HSE06-D3(BJ)": 6.23}, "dipole_e_Å": -0.01, "positions_Å": "Hf105 -3.50 9.35 14.50; Hf106 2.61 13.06 14.53; Hf112 -0.61 10.79 15.18; F121 -6.46 10.78 16.63; F123 2.82 12.85 16.41; F124 -3.72 9.42 16.38; F126 -7.11 7.24 16.94"}, {"state": "HfF(dmae)₃", "formula": "HfC₁₂H₃₀N₃O₃F", "other_starts_relaxed_by_dft_lie_higher_by_eV": [0.12], "bonded_neighbours_Å": {"Hf1": "F2 1.98, O19 2.00, O3 2.00, O35 2.00, N6 2.55, N22 2.55, N38 2.55"}, "bader_charges_e": {"Hf1": 2.68, "F2": -0.77, "O3": -1.23, "N6": -1.07, "O19": -1.23, "N22": -1.07, "O35": -1.23, "N38": -1.07}, "homo_lumo_gap_eV": {"r²SCAN+rVV10": 5.47, "HSE06-D3(BJ)": 5.97}, "positions_Å": "Hf1 10.33 10.31 9.62; F2 10.87 11.14 11.33; O3 11.69 9.90 8.21; C4 12.34 10.77 7.34; C5 11.79 12.19 7.52; N6 11.58 12.43 8.95; C7 12.85 12.53 9.67; C8 10.81 13.65 9.16; H9 12.20 10.47 6.29; H10 13.43 10.76 7.52; H11 10.82 12.26 7.04; H12 12.46 12.94 7.08; H13 13.42 11.61 9.55; H14 12.65 12.67 10.73; H15 13.45 13.37 9.29; H16 11.35 14.54 8.80; H17 9.86 13.57 8.64; H18 10.62 13.78 10.23; O19 9.44 8.51 9.61; C20 10.00 7.25 9.81; C21 11.51 7.38 9.95; N22 11.81 8.57 10.76; C23 11.41 8.38 12.15; C24 13.24 8.89 10.70; H25 9.56 6.78 10.71; H26 9.77 6.58 8.97; H27 11.95 6.47 10.39; H28 11.95 7.55 8.97; H29 10.34 8.18 12.21; H30 11.62 9.29 12.71; H31 11.95 7.54 12.60; H32 13.42 9.80 11.26; H33 13.52 9.04 9.66; H34 13.85 8.08 11.13; O35 9.02 11.23 8.41; C36 7.64 11.36 8.55; C37 7.17 10.57 9.77; N38 8.14 10.75 10.86; C39 8.11 12.12 11.38; C40 7.88 9.81 11.95; H41 7.11 10.99 7.66; H42 7.36 12.42 8.65; H43 7.16 9.51 9.53; H44 6.16 10.88 10.09; H45 7.11 12.36 11.79; H46 8.34 12.83 10.58; H47 8.86 12.23 12.15; H48 6.90 9.99 12.41; H49 7.92 8.80 11.56; H50 8.65 9.94 12.71"}, {"state": "HfF₄", "formula": "HfF₄", "bonded_neighbours_Å": {"Hf1": "F5 1.89, F2 1.89, F4 1.89, F3 1.89"}, "bader_charges_e": {"Hf1": 2.78, "F5": -0.69}}]}, "notes_on_the_results": {"doubts": ["In the surface with 2 dmae on its Hf atom and 2 F fewer, 3 atoms that lay over 6 Å from the site have moved by over 0.9 Å, so its energy includes a wider rearrangement, and may depend on the cell.", "In the surface with 3 dmae on its Hf atom and 3 F fewer, 4 atoms that lay over 6 Å from the site have moved by over 0.9 Å, so its energy includes a wider rearrangement, and may depend on the cell."]}, "run_times": ["r²SCAN+rVV10 relaxation in our DFT code, with the learned potential PET-MAD choosing the steps, 55 runs (127 to 177 atoms): 49 to 343 s each on 16 vCPUs (AMD EPYC, AMD EPYC 9755, Intel Xeon).", "r²SCAN+rVV10 single point in our DFT code, with a search for lower electronic states, 55 runs (127 to 177 atoms): 107 to 532 s each on 16 vCPUs (AMD EPYC, AMD EPYC 9755, Intel Xeon, Intel Xeon 6975P-C).", "search for low forms with the learned potential PET-MAD and D3(BJ), 15 runs (127 to 177 atoms): 1,210 to 7,821 s each on 16 vCPUs (AMD EPYC, Intel Xeon).", "search for low forms with the learned potential PET-MAD and D3(BJ), 2 runs (132 atoms): 2,645 to 3,143 s each on 32 vCPUs (AMD EPYC).", "rev-vdW-DF2 single point in our DFT code, with a search for lower electronic states, 5 runs (127 to 177 atoms): 71 to 258 s each on 16 vCPUs (AMD EPYC, AMD EPYC 9755).", "RPBE single point in our DFT code, with a search for lower electronic states, 5 runs (127 to 177 atoms): 51 to 158 s each on 16 vCPUs (AMD EPYC, AMD EPYC 9755).", "HSE06-D3(BJ) single point in our DFT code, with a search for lower electronic states, 5 runs (127 to 177 atoms): 23 to 35 s each on one H100.", "ωB97M-V single point in our DFT code, with a search for lower electronic states, 5 runs (127 to 177 atoms): 56 to 74 s each on one H100.", "search for a molecule's low forms with the learned potential OrbMol-v2, 4 runs (2 to 50 atoms): 16 to 185 s each on 8 vCPUs (AMD EPYC, Intel Xeon).", "r²SCAN+rVV10 relaxation of a molecule in our DFT code, with the learned potential OrbMol-v2 choosing the steps, 5 runs (2 to 50 atoms): 12 to 151 s each on 16 vCPUs (AMD EPYC, Intel Xeon).", "r²SCAN+rVV10 single point of a molecule in our DFT code, with a search for lower electronic states, 3 runs (2 to 17 atoms): 32 to 57 s each on 8 vCPUs (AMD EPYC).", "rev-vdW-DF2 single point of a molecule in our DFT code, with a search for lower electronic states, 3 runs (2 to 17 atoms): 18 to 31 s each on 8 vCPUs (AMD EPYC).", "RPBE single point of a molecule in our DFT code, with a search for lower electronic states, 3 runs (2 to 17 atoms): 9 to 18 s each on 8 vCPUs (AMD EPYC).", "HSE06-D3(BJ) single point of a molecule in our DFT code, with a search for lower electronic states, 2 runs (5 to 17 atoms): 11 to 17 s each on one H200.", "ωB97M-V single point of a molecule in our DFT code, with a search for lower electronic states (17 atoms): 19 s on one H200.", "HSE06-D3(BJ) single point of a molecule in our DFT code, with a search for lower electronic states (2 atoms): 19 s on 8 vCPUs (AMD EPYC).", "ωB97M-V single point of a molecule in our DFT code, with a search for lower electronic states (2 atoms): 66 s on 8 vCPUs (AMD EPYC).", "r²SCAN+rVV10 single point of a molecule in our DFT code, with a search for lower electronic states, 2 runs (50 atoms): 166 to 371 s each on 16 vCPUs (AMD EPYC, Intel Xeon).", "rev-vdW-DF2 single point of a molecule in our DFT code, with a search for lower electronic states (50 atoms): 68 s on 16 vCPUs (AMD EPYC).", "RPBE single point of a molecule in our DFT code, with a search for lower electronic states (50 atoms): 41 s on 16 vCPUs (AMD EPYC).", "HSE06-D3(BJ) single point of a molecule in our DFT code, with a search for lower electronic states (50 atoms): 234 s on 16 vCPUs (Intel Xeon 6975P-C).", "a run of our DFT code that needed more memory (50 atoms): 298 s on 16 vCPUs (Intel Xeon 6975P-C).", "ωB97M-V single point of a molecule in our DFT code, with a search for lower electronic states, 2 runs (5 to 50 atoms): 17 to 41 s each on one H100."]}